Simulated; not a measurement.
{"formula": "CdSiP2", "space_group": "I-42d", "property": "the elastic constants, and the bulk, shear and Young's moduli", "method": {"name": "small strains, starting from the crystal as relaxed in AM05", "program": "VASP 6.6.1", "run_in": "AM05", "as_run": ["VASP strained the relaxed crystal, in AM05."], "in_general": "The cell is strained slightly along each independent direction, its atoms are relaxed, and the elastic constants are read from the stresses, in the ground state's own method and magnetic order. The moduli are Hill's means for a dense polycrystal at 0 K. They say how a perfect crystal gives at first, and nothing of when it yields or breaks. Our DFT code, VASP or ABINIT gives the forces and stresses, and our own scripts fit the constants to them. Outside our DFT code they also relax the atoms, and they correct VASP's stress for its cutoff."}, "notes": ["VASP strained the relaxed crystal, in AM05."], "values": {"bulk_modulus_in_GPa": 81, "shear_modulus_in_GPa": 41, "Young's_modulus_in_GPa": 106}, "structure": {"cell": {"a": 5.644, "c": 10.531}, "sites": [["Cd", "4a", 0, 0, 0], ["Si", "4b", 0, 0, 0.5], ["P", "8d", 0.2928, 0.25, 0.125]], "relaxed_in": "AM05", "starting_structure": "a calculated one from the Open Quantum Materials Database"}, "notes_on_the_results": {"notes": ["Elastic constants in GPa (atoms relaxed under strains of about 1%, x along a and y in the plane of a and b): C₁₁ = 122, C₁₂ = 59.1, C₁₃ = 64.4, C₃₃ = 109, C₄₄ = 55.0, C₆₆ = 53.3.", "A polycrystal, by Hill's mean: bulk modulus 80.9 GPa, shear modulus 41.2 GPa, Young's modulus 106 GPa, Poisson's ratio 0.28."]}, "run_times": {"this_calculation": ["The learned potential PET-OMat, finite-difference Hessian to precondition DFT's relaxation, 4 runs (8 atoms): 9 s each on 4 vCPUs (AMD EPYC), summing to 36 s.", "VASP, AM05 relaxation in a fixed cell for the elastic constants, 4 runs (8 atoms, 5×5×5 k-mesh, 3 steps): 74 s to 2.4 min each on 16 vCPUs (AMD EPYC), summing to 7.7 min.", "Together these used 2.1 vCPU-hours."]}}